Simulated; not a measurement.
{"material": "amorphous P₀.₉La₀.₁O₂.₄ on GaN", "family": "amorphous insulators on GaN and silicon carbide", "design": {"channel": "GaN", "host": "P", "guest": "La", "share": 0.1, "nitrogen": 0}, "what": "one periodic stack of amorphous P₀.₉La₀.₁O₂.₄ and GaN(0001), with two interfaces", "formula": "Ga120La3H18N120O86P29", "method": "Quenched from the melt with the learned potential PET-MAD, and partly relaxed in r²SCAN with the channel's inner planes held. The barriers use this stack's line-up, HSE06 edges for the channel, and dielectric-dependent PBE0 edges for the vibrating glass. The channel is two mirrored halves, whose backs are capped with hydrogen and face each other across a gap.", "check_against_measurements": {"summary": "Barriers for holes were compared with 18 photoemission values from three groups, mostly of simple oxides on GaN. A change of insulator within one group's values was 0.63 eV off, against 1.03 eV for predicting no change, but among the metal oxides alone it was hardly better than predicting no change. Barriers for electrons failed the same check (1.6 eV off, no better than no change), and oxynitrides, the interface's own dipole and the other properties are unchecked.", "properties": {"barrier for holes": {"bar": "missed, with an error in a change of 0.63 eV, where 0.5 was allowed and predicting no change gives 1.03", "least_change_taken_as_resolved": "0.65 eV"}}, "failed": {"barrier for electrons": "an error in a change of 1.63 eV, against a bar of 0.50 and 1.60 for predicting no change"}}, "known_limit": "Against 12 measured cases on GaN and SiC, ten of this method's conduction edges were within about 0.8 eV, as often high as low. MgO's was about 3 eV too low, and that of an oxide of Al and Ti 1.5 eV too high. So a change in the barrier for electrons between insulators was no better than predicting none.", "caveats": ["By our own rule, a cell is partly crystallised if its cations' strongest Bragg peak is over half a perfect crystal's. Glassy ones have 0.15 to 0.4 of it, and some lie between.", "The hybrid's gaps of these glasses can miss those of real films by about 2 eV either way. Silica's is 9.9 eV against a measured 8.9 (Afanas'ev and Stesmans, 2000), and MgO's barriers on GaN are 2.3 eV for holes and 0.1 for electrons, against a measured 1.2 and 2.8 (Supardan and colleagues, 2019)."], "quench_ps": 13.8, "partly_crystallised": false, "strongest_bragg_peak_of_the_cations": 0.322, "barriers_ev": {"electrons": 5.499, "holes": -0.033}, "r2scan_gap_at_one_k_point_ev": 0.064, "largest_force_left_ev_angstrom": 0.115, "structure_from_learned_potential": {"lattice_angstrom": [[9.567, 5.524, 0.0], [-9.567, 5.524, 0.0], [0.0, 0.0, 50.376]], "sites_fractional": [["Ga", 0.998, 0.4952, 0.5562], ["Ga", 0.1677, 0.8334, 0.5551], ["Ga", 0.9999, 0.9997, 0.5563], ["Ga", 0.1632, 0.33, 0.5543], ["Ga", 0.3251, 0.6591, 0.5586], ["Ga", 0.3318, 0.1622, 0.5555], ["Ga", 0.4936, 0.4954, 0.5554], ["Ga", 0.6599, 0.8254, 0.5546], ["Ga", 0.4971, 0.9984, 0.5557], ["Ga", 0.6652, 0.3418, 0.5586], ["Ga", 0.8341, 0.6717, 0.5551], ["Ga", 0.8315, 0.1579, 0.558], ["N", 0.1637, 0.6643, 0.5443], ["N", 0.3331, 0.9983, 0.5422], ["N", 0.167, 0.1649, 0.5438], ["N", 0.331, 0.4992, 0.5436], ["N", 0.493, 0.8278, 0.5452], ["N", 0.498, 0.3303, 0.5442], ["N", 0.6621, 0.6592, 0.543], ["N", 0.8289, 0.9924, 0.5438], ["N", 0.6678, 0.1711, 0.5473], ["N", 0.8336, 0.502, 0.5454], ["N", 0.0025, 0.8356, 0.5436], ["N", 0.9917, 0.3252, 0.5434], ["Ga", 0.1669, 0.6665, 0.5054], ["Ga", 0.3332, 0.9998, 0.5043], ["Ga", 0.1669, 0.1663, 0.5049], ["Ga", 0.3334, 0.5007, 0.505], ["Ga", 0.4981, 0.8319, 0.5055], ["Ga", 0.5, 0.3328, 0.5052], ["Ga", 0.666, 0.6654, 0.5046], ["Ga", 0.8332, 0.9995, 0.5051], ["Ga", 0.6676, 0.168, 0.5062], ["Ga", 0.8335, 0.5001, 0.5055], ["Ga", 0.0009, 0.8342, 0.5048], ["Ga", 0.9983, 0.3319, 0.505], ["N", 0.0, 0.5, 0.4927], ["N", 0.1667, 0.8333, 0.4927], ["N", 0.0, 0.0, 0.4927], ["N", 0.1667, 0.3333, 0.4927], ["N", 0.3333, 0.6667, 0.4927], ["N", 0.3333, 0.1667, 0.4927], ["N", 0.5, 0.5, 0.4927], ["N", 0.6667, 0.8333, 0.4927], ["N", 0.5, 0.0, 0.4927], ["N", 0.6667, 0.3333, 0.4927], ["N", 0.8333, 0.6667, 0.4927], ["N", 0.8333, 0.1667, 0.4927], ["Ga", 0.0, 0.5, 0.4539], ["Ga", 0.1667, 0.8333, 0.4539], ["Ga", 0.0, 0.0, 0.4539], ["Ga", 0.1667, 0.3333, 0.4539], ["Ga", 0.3333, 0.6667, 0.4539], ["Ga", 0.3333, 0.1667, 0.4539], ["Ga", 0.5, 0.5, 0.4539], ["Ga", 0.6667, 0.8333, 0.4539], ["Ga", 0.5, 0.0, 0.4539], ["Ga", 0.6667, 0.3333, 0.4539], ["Ga", 0.8333, 0.6667, 0.4539], ["Ga", 0.8333, 0.1667, 0.4539], ["N", 0.1667, 0.6667, 0.4411], ["N", 0.3333, 1.0, 0.4411], ["N", 0.1667, 0.1667, 0.4411], ["N", 0.3333, 0.5, 0.4411], ["N", 0.5, 0.8333, 0.4411], ["N", 0.5, 0.3333, 0.4411], ["N", 0.6667, 0.6667, 0.4411], ["N", 0.8333, 1.0, 0.4411], ["N", 0.6667, 0.1667, 0.4411], ["N", 0.8333, 0.5, 0.4411], ["N", 0.0, 0.8333, 0.4411], ["N", 1.0, 0.3333, 0.4411], ["Ga", 0.1667, 0.6667, 0.4023], ["Ga", 0.3333, 1.0, 0.4023], ["Ga", 0.1667, 0.1667, 0.4023], ["Ga", 0.3333, 0.5, 0.4023], ["Ga", 0.5, 0.8333, 0.4023], ["Ga", 0.5, 0.3333, 0.4023], ["Ga", 0.6667, 0.6667, 0.4023], ["Ga", 0.8333, 1.0, 0.4023], ["Ga", 0.6667, 0.1667, 0.4023], ["Ga", 0.8333, 0.5, 0.4023], ["Ga", 0.0, 0.8333, 0.4023], ["Ga", 1.0, 0.3333, 0.4023], ["N", 0.0, 0.5, 0.3896], ["N", 0.1667, 0.8333, 0.3896], ["N", 0.0, 0.0, 0.3896], ["N", 0.1667, 0.3333, 0.3896], ["N", 0.3333, 0.6667, 0.3896], ["N", 0.3333, 0.1667, 0.3896], ["N", 0.5, 0.5, 0.3896], ["N", 0.6667, 0.8333, 0.3896], ["N", 0.5, 0.0, 0.3896], ["N", 0.6667, 0.3333, 0.3896], ["N", 0.8333, 0.6667, 0.3896], ["N", 0.8333, 0.1667, 0.3896], ["Ga", 0.0, 0.5, 0.3507], ["Ga", 0.1667, 0.8333, 0.3507], ["Ga", 0.0, 0.0, 0.3507], ["Ga", 0.1667, 0.3333, 0.3507], ["Ga", 0.3333, 0.6667, 0.3507], ["Ga", 0.3333, 0.1667, 0.3507], ["Ga", 0.5, 0.5, 0.3507], ["Ga", 0.6667, 0.8333, 0.3507], ["Ga", 0.5, 0.0, 0.3507], ["Ga", 0.6667, 0.3333, 0.3507], ["Ga", 0.8333, 0.6667, 0.3507], ["Ga", 0.8333, 0.1667, 0.3507], ["N", 0.1667, 0.6667, 0.338], ["N", 0.3333, 1.0, 0.338], ["N", 0.1667, 0.1667, 0.338], ["N", 0.3333, 0.5, 0.338], ["N", 0.5, 0.8333, 0.338], ["N", 0.5, 0.3333, 0.338], ["N", 0.6667, 0.6667, 0.338], ["N", 0.8333, 1.0, 0.338], ["N", 0.6667, 0.1667, 0.338], ["N", 0.8333, 0.5, 0.338], ["N", 0.0, 0.8333, 0.338], ["N", 1.0, 0.3333, 0.338], ["H", 0.3333, 1.0, 0.3178], ["H", 0.1667, 0.1667, 0.3178], ["H", 0.3333, 0.5, 0.3178], ["H", 0.5, 0.8333, 0.3178], ["H", 0.6667, 0.6667, 0.3178], ["H", 0.6667, 0.1667, 0.3178], ["H", 0.8333, 0.5, 0.3178], ["H", 0.0, 0.8333, 0.3178], ["H", 1.0, 0.3333, 0.3178], ["Ga", 0.0034, 0.5031, 0.0012], ["Ga", 0.1698, 0.835, 0.0029], ["Ga", 0.9995, 0.0011, 0.0004], ["Ga", 0.1708, 0.335, 0.9992], ["Ga", 0.3351, 0.6696, 0.0007], ["Ga", 0.3369, 0.1687, 0.0007], ["Ga", 0.5026, 0.4987, 0.0003], ["Ga", 0.6723, 0.8364, 0.0], ["Ga", 0.5024, 0.0009, 0.0004], ["Ga", 0.6658, 0.3324, 0.0017], ["Ga", 0.8372, 0.6633, 0.9979], ["Ga", 0.835, 0.1644, 0.0006], ["N", 0.1689, 0.6672, 0.0142], ["N", 0.3377, 0.0041, 0.0137], ["N", 0.1684, 0.1669, 0.0121], ["N", 0.3374, 0.5035, 0.012], ["N", 0.5047, 0.8347, 0.0127], ["N", 0.5008, 0.334, 0.0144], ["N", 0.6715, 0.6672, 0.011], ["N", 0.8354, 0.0008, 0.0142], ["N", 0.6688, 0.1664, 0.0123], ["N", 0.8336, 0.4983, 0.0129], ["N", 0.9996, 0.8328, 0.0118], ["N", 0.0025, 0.3338, 0.0116], ["Ga", 0.1672, 0.6665, 0.0524], ["Ga", 0.3346, 0.0014, 0.0521], ["Ga", 0.167, 0.1667, 0.0513], ["Ga", 0.3341, 0.5006, 0.0513], ["Ga", 0.501, 0.8336, 0.0515], ["Ga", 0.4999, 0.3334, 0.0523], ["Ga", 0.6677, 0.6669, 0.0508], ["Ga", 0.8334, 0.9999, 0.0521], ["Ga", 0.6669, 0.1663, 0.0516], ["Ga", 0.8333, 0.5003, 0.0517], ["Ga", 0.9991, 0.833, 0.0513], ["Ga", 0.0005, 0.3332, 0.0512], ["N", 0.0, 0.5, 0.0643], ["N", 0.1667, 0.8333, 0.0643], ["N", 0.0, 0.0, 0.0643], ["N", 0.1667, 0.3333, 0.0643], ["N", 0.3333, 0.6667, 0.0643], ["N", 0.3333, 0.1667, 0.0643], ["N", 0.5, 0.5, 0.0643], ["N", 0.6667, 0.8333, 0.0643], ["N", 0.5, 0.0, 0.0643], ["N", 0.6667, 0.3333, 0.0643], ["N", 0.8333, 0.6667, 0.0643], ["N", 0.8333, 0.1667, 0.0643], ["Ga", 0.0, 0.5, 0.1031], ["Ga", 0.1667, 0.8333, 0.1031], ["Ga", 0.0, 0.0, 0.1031], ["Ga", 0.1667, 0.3333, 0.1031], ["Ga", 0.3333, 0.6667, 0.1031], ["Ga", 0.3333, 0.1667, 0.1031], ["Ga", 0.5, 0.5, 0.1031], ["Ga", 0.6667, 0.8333, 0.1031], ["Ga", 0.5, 0.0, 0.1031], ["Ga", 0.6667, 0.3333, 0.1031], ["Ga", 0.8333, 0.6667, 0.1031], ["Ga", 0.8333, 0.1667, 0.1031], ["N", 0.1667, 0.6667, 0.1158], ["N", 0.3333, 1.0, 0.1158], ["N", 0.1667, 0.1667, 0.1158], ["N", 0.3333, 0.5, 0.1158], ["N", 0.5, 0.8333, 0.1158], ["N", 0.5, 0.3333, 0.1158], ["N", 0.6667, 0.6667, 0.1158], ["N", 0.8333, 1.0, 0.1158], ["N", 0.6667, 0.1667, 0.1158], ["N", 0.8333, 0.5, 0.1158], ["N", 0.0, 0.8333, 0.1158], ["N", 1.0, 0.3333, 0.1158], ["Ga", 0.1667, 0.6667, 0.1547], ["Ga", 0.3333, 1.0, 0.1547], ["Ga", 0.1667, 0.1667, 0.1547], ["Ga", 0.3333, 0.5, 0.1547], ["Ga", 0.5, 0.8333, 0.1547], ["Ga", 0.5, 0.3333, 0.1547], ["Ga", 0.6667, 0.6667, 0.1547], ["Ga", 0.8333, 1.0, 0.1547], ["Ga", 0.6667, 0.1667, 0.1547], ["Ga", 0.8333, 0.5, 0.1547], ["Ga", 0.0, 0.8333, 0.1547], ["Ga", 1.0, 0.3333, 0.1547], ["N", 0.0, 0.5, 0.1674], ["N", 0.1667, 0.8333, 0.1674], ["N", 0.0, 0.0, 0.1674], ["N", 0.1667, 0.3333, 0.1674], ["N", 0.3333, 0.6667, 0.1674], ["N", 0.3333, 0.1667, 0.1674], ["N", 0.5, 0.5, 0.1674], ["N", 0.6667, 0.8333, 0.1674], ["N", 0.5, 0.0, 0.1674], ["N", 0.6667, 0.3333, 0.1674], ["N", 0.8333, 0.6667, 0.1674], ["N", 0.8333, 0.1667, 0.1674], ["Ga", 0.0, 0.5, 0.2062], ["Ga", 0.1667, 0.8333, 0.2062], ["Ga", 0.0, 0.0, 0.2062], ["Ga", 0.1667, 0.3333, 0.2062], ["Ga", 0.3333, 0.6667, 0.2062], ["Ga", 0.3333, 0.1667, 0.2062], ["Ga", 0.5, 0.5, 0.2062], ["Ga", 0.6667, 0.8333, 0.2062], ["Ga", 0.5, 0.0, 0.2062], ["Ga", 0.6667, 0.3333, 0.2062], ["Ga", 0.8333, 0.6667, 0.2062], ["Ga", 0.8333, 0.1667, 0.2062], ["N", 0.1667, 0.6667, 0.2189], ["N", 0.3333, 1.0, 0.2189], ["N", 0.1667, 0.1667, 0.2189], ["N", 0.3333, 0.5, 0.2189], ["N", 0.5, 0.8333, 0.2189], ["N", 0.5, 0.3333, 0.2189], ["N", 0.6667, 0.6667, 0.2189], ["N", 0.8333, 1.0, 0.2189], ["N", 0.6667, 0.1667, 0.2189], ["N", 0.8333, 0.5, 0.2189], ["N", 0.0, 0.8333, 0.2189], ["N", 1.0, 0.3333, 0.2189], ["H", 0.3333, 1.0, 0.2392], ["H", 0.1667, 0.1667, 0.2392], ["H", 0.3333, 0.5, 0.2392], ["H", 0.5, 0.8333, 0.2392], ["H", 0.6667, 0.6667, 0.2392], ["H", 0.6667, 0.1667, 0.2392], ["H", 0.8333, 0.5, 0.2392], ["H", 0.0, 0.8333, 0.2392], ["H", 1.0, 0.3333, 0.2392], ["O", 0.814, 0.0917, 0.5939], ["O", 0.5133, 0.9252, 0.6479], ["O", 0.1316, 0.9984, 0.8096], ["P", 0.1706, 0.7506, 0.9081], ["O", 0.7638, 0.6072, 0.8577], ["P", 0.6466, 0.8506, 0.8296], ["O", 0.0171, 0.5362, 0.9653], ["O", 0.9723, 0.0113, 0.9642], ["P", 0.8947, 0.1311, 0.8443], ["O", 0.2782, 0.5795, 0.7371], ["O", 0.471, 0.9734, 0.9633], ["O", 0.3796, 0.9098, 0.7315], ["P", 0.508, 0.3302, 0.955], ["O", 0.0424, 0.6982, 0.9276], ["P", 0.9098, 0.057, 0.6105], ["O", 0.9689, 0.1533, 0.6338], ["P", 0.8359, 0.0008, 0.953], ["O", 0.2101, 0.3547, 0.964], ["P", 0.5162, 0.2583, 0.898], ["O", 0.3777, 0.0019, 0.679], ["P", 0.1403, 0.1266, 0.8208], ["O", 0.3127, 0.0875, 0.7186], ["O", 0.7409, 0.0005, 0.8429], ["O", 0.6735, 0.4211, 0.5946], ["O", 0.2719, 0.2759, 0.7528], ["O", 0.843, 0.0165, 0.9233], ["O", 0.7089, 0.8646, 0.9637], ["P", 0.5316, 0.9341, 0.7275], ["O", 0.4714, 0.4638, 0.5926], ["O", 0.4377, 0.6995, 0.8942], ["O", 0.7369, 0.7782, 0.8279], ["O", 0.0159, 0.4198, 0.739], ["O", 0.0127, 0.4772, 0.5924], ["O", 0.508, 0.7726, 0.8406], ["P", 0.58, 0.4604, 0.6105], ["P", 0.3408, 0.0218, 0.7457], ["P", 0.1767, 0.3521, 0.9343], ["O", 0.1771, 0.4165, 0.7759], ["O", 0.8601, 0.6404, 0.9615], ["O", 0.195, 0.8676, 0.5918], ["P", 0.5611, 0.3125, 0.6608], ["O", 0.3111, 0.8413, 0.9253], ["O", 0.0177, 0.1512, 0.7676], ["O", 0.0101, 0.5225, 0.8313], ["O", 0.8792, 0.2551, 0.8333], ["O", 0.5934, 0.9593, 0.7574], ["P", 0.1359, 0.5026, 0.7559], ["P", 0.438, 0.6418, 0.7402], ["O", 0.6324, 0.3165, 0.965], ["P", 0.7396, 0.7582, 0.6064], ["O", 0.2748, 0.6041, 0.5944], ["P", 0.1178, 0.3004, 0.6495], ["O", 0.0379, 0.345, 0.9307], ["O", 0.2022, 0.9255, 0.7583], ["P", 0.8539, 0.7505, 0.8414], ["P", 0.3027, 0.5702, 0.8947], ["O", 0.1747, 0.0523, 0.6756], ["O", 0.5015, 0.78, 0.7219], ["P", 0.5183, 0.8575, 0.7812], ["O", 0.9766, 0.0986, 0.8233], ["O", 0.185, 0.2358, 0.9201], ["P", 0.1406, 0.4676, 0.6026], ["O", 0.4051, 0.869, 0.7942], ["O", 0.0125, 0.0406, 0.5926], ["O", 0.598, 0.1867, 0.9033], ["O", 0.6492, 0.8949, 0.7992], ["P", 0.9032, 0.4041, 0.8464], ["O", 0.3317, 0.9923, 0.632], ["O", 0.5015, 0.5582, 0.7346], ["O", 0.4311, 0.2494, 0.6797], ["O", 0.1765, 0.6232, 0.8985], ["O", 0.6084, 0.3904, 0.8794], ["O", 0.7487, 0.3829, 0.8402], ["O", 0.6936, 0.4254, 0.6695], ["O", 0.9331, 0.864, 0.861], ["O", 0.8399, 0.4534, 0.9282], ["La", 0.1485, 0.7905, 0.798], ["O", 0.4714, 0.7079, 0.7702], ["O", 0.2919, 0.5006, 0.9241], ["O", 0.1968, 0.1648, 0.8484], ["O", 0.2076, 0.8533, 0.967], ["O", 0.1615, 0.8482, 0.8892], ["O", 0.6215, 0.0371, 0.7083], ["O", 0.6278, 0.7677, 0.5905], ["O", 0.6677, 0.6176, 0.6233], ["O", 0.1426, 0.3414, 0.59], ["O", 0.1187, 0.4361, 0.6324], ["O", 0.1443, 0.6209, 0.7727], ["O", 0.5141, 0.3415, 0.9241], ["O", 0.8211, 0.1277, 0.9641], ["P", 0.6566, 0.4476, 0.8501], ["P", 0.4551, 0.0146, 0.6523], ["O", 0.3712, 0.201, 0.9639], ["O", 0.563, 0.1785, 0.6491], ["O", 0.2111, 0.2561, 0.8025], ["O", 0.3304, 0.71, 0.9647], ["O", 0.8474, 0.7456, 0.5896], ["P", 0.332, 0.8435, 0.956], ["La", 0.1197, 0.0605, 0.8885], ["La", 0.8286, 0.234, 0.9121], ["O", 0.2354, 0.4569, 0.8752], ["O", 0.3436, 0.1324, 0.5918], ["O", 0.8143, 0.8959, 0.6233], ["O", 0.5479, 0.4249, 0.8314], ["O", 0.3713, 0.1701, 0.8884], ["O", 0.238, 0.2921, 0.6399], ["P", 0.9311, 0.5714, 0.9461], ["O", 0.4608, 0.1296, 0.7598], ["O", 0.5091, 0.3626, 0.6344], ["O", 0.4605, 0.9859, 0.592], ["O", 0.0637, 0.3048, 0.6754], ["P", 0.3065, 0.0932, 0.6884], ["P", 0.1634, 0.2649, 0.7714], ["P", 0.3319, 0.9942, 0.601], ["O", 0.9426, 0.1474, 0.8723], ["O", 0.9241, 0.7237, 0.8189], ["O", 0.5187, 0.4675, 0.9642], ["O", 0.9069, 0.387, 0.8757]]}, "structure_after_r2scan": {"lattice_angstrom": [[9.567, 5.524, 0.0], [-9.567, 5.524, 0.0], [0.0, 0.0, 50.376]], "sites_fractional": [["Ga", 0.9989, 0.4966, 0.5564], ["Ga", 0.1691, 0.8349, 0.5555], ["Ga", 0.0011, 0.0008, 0.5566], ["Ga", 0.1642, 0.3313, 0.5547], ["Ga", 0.3261, 0.6601, 0.5589], ["Ga", 0.3331, 0.1637, 0.5557], ["Ga", 0.4949, 0.4966, 0.556], ["Ga", 0.6612, 0.8268, 0.555], ["Ga", 0.4984, 0.9997, 0.5562], ["Ga", 0.6665, 0.3436, 0.5592], ["Ga", 0.8351, 0.673, 0.5555], ["Ga", 0.8333, 0.1593, 0.5586], ["N", 0.165, 0.6657, 0.5444], ["N", 0.3346, 0.9997, 0.5422], ["N", 0.1681, 0.1664, 0.5439], ["N", 0.3324, 0.5003, 0.5438], ["N", 0.4942, 0.8289, 0.5454], ["N", 0.4994, 0.3319, 0.5444], ["N", 0.6631, 0.6606, 0.5432], ["N", 0.8301, 0.9938, 0.5439], ["N", 0.6694, 0.1722, 0.5476], ["N", 0.8346, 0.5035, 0.5454], ["N", 0.0038, 0.8368, 0.5437], ["N", 0.9926, 0.3265, 0.5435], ["Ga", 0.167, 0.6668, 0.5055], ["Ga", 0.3334, 1.0, 0.5045], ["Ga", 0.1671, 0.1666, 0.5051], ["Ga", 0.3336, 0.5008, 0.5052], ["Ga", 0.4982, 0.8321, 0.5057], ["Ga", 0.5002, 0.3331, 0.5054], ["Ga", 0.666, 0.6655, 0.5048], ["Ga", 0.8333, 0.9997, 0.5052], ["Ga", 0.6678, 0.1683, 0.5065], ["Ga", 0.8335, 0.5002, 0.5057], ["Ga", 0.0011, 0.8344, 0.505], ["Ga", 0.9983, 0.332, 0.5051], ["N", 0.0, 0.5, 0.4927], ["N", 0.1667, 0.8333, 0.4927], ["N", 0.0, 0.0, 0.4927], ["N", 0.1667, 0.3333, 0.4927], ["N", 0.3333, 0.6667, 0.4927], ["N", 0.3333, 0.1667, 0.4927], ["N", 0.5, 0.5, 0.4927], ["N", 0.6667, 0.8333, 0.4927], ["N", 0.5, 0.0, 0.4927], ["N", 0.6667, 0.3333, 0.4927], ["N", 0.8333, 0.6667, 0.4927], ["N", 0.8333, 0.1667, 0.4927], ["Ga", 0.0, 0.5, 0.4539], ["Ga", 0.1667, 0.8333, 0.4539], ["Ga", 0.0, 0.0, 0.4539], ["Ga", 0.1667, 0.3333, 0.4539], ["Ga", 0.3333, 0.6667, 0.4539], ["Ga", 0.3333, 0.1667, 0.4539], ["Ga", 0.5, 0.5, 0.4539], ["Ga", 0.6667, 0.8333, 0.4539], ["Ga", 0.5, 0.0, 0.4539], ["Ga", 0.6667, 0.3333, 0.4539], ["Ga", 0.8333, 0.6667, 0.4539], ["Ga", 0.8333, 0.1667, 0.4539], ["N", 0.1667, 0.6667, 0.4411], ["N", 0.3333, 1.0, 0.4411], ["N", 0.1667, 0.1667, 0.4411], ["N", 0.3333, 0.5, 0.4411], ["N", 0.5, 0.8333, 0.4411], ["N", 0.5, 0.3333, 0.4411], ["N", 0.6667, 0.6667, 0.4411], ["N", 0.8333, 1.0, 0.4411], ["N", 0.6667, 0.1667, 0.4411], ["N", 0.8333, 0.5, 0.4411], ["N", 0.0, 0.8333, 0.4411], ["N", 1.0, 0.3333, 0.4411], ["Ga", 0.1667, 0.6667, 0.4023], ["Ga", 0.3333, 1.0, 0.4023], ["Ga", 0.1667, 0.1667, 0.4023], ["Ga", 0.3333, 0.5, 0.4023], ["Ga", 0.5, 0.8333, 0.4023], ["Ga", 0.5, 0.3333, 0.4023], ["Ga", 0.6667, 0.6667, 0.4023], ["Ga", 0.8333, 1.0, 0.4023], ["Ga", 0.6667, 0.1667, 0.4023], ["Ga", 0.8333, 0.5, 0.4023], ["Ga", 0.0, 0.8333, 0.4023], ["Ga", 1.0, 0.3333, 0.4023], ["N", 0.0, 0.5, 0.3896], ["N", 0.1667, 0.8333, 0.3896], ["N", 0.0, 0.0, 0.3896], ["N", 0.1667, 0.3333, 0.3896], ["N", 0.3333, 0.6667, 0.3896], ["N", 0.3333, 0.1667, 0.3896], ["N", 0.5, 0.5, 0.3896], ["N", 0.6667, 0.8333, 0.3896], ["N", 0.5, 0.0, 0.3896], ["N", 0.6667, 0.3333, 0.3896], ["N", 0.8333, 0.6667, 0.3896], ["N", 0.8333, 0.1667, 0.3896], ["Ga", 0.0, 0.5, 0.3507], ["Ga", 0.1667, 0.8333, 0.3507], ["Ga", 0.0, 0.0, 0.3507], ["Ga", 0.1667, 0.3333, 0.3507], ["Ga", 0.3333, 0.6667, 0.3507], ["Ga", 0.3333, 0.1667, 0.3507], ["Ga", 0.5, 0.5, 0.3507], ["Ga", 0.6667, 0.8333, 0.3507], ["Ga", 0.5, 0.0, 0.3507], ["Ga", 0.6667, 0.3333, 0.3507], ["Ga", 0.8333, 0.6667, 0.3507], ["Ga", 0.8333, 0.1667, 0.3507], ["N", 0.1667, 0.6667, 0.338], ["N", 0.3333, 1.0, 0.338], ["N", 0.1667, 0.1667, 0.338], ["N", 0.3333, 0.5, 0.338], ["N", 0.5, 0.8333, 0.338], ["N", 0.5, 0.3333, 0.338], ["N", 0.6667, 0.6667, 0.338], ["N", 0.8333, 1.0, 0.338], ["N", 0.6667, 0.1667, 0.338], ["N", 0.8333, 0.5, 0.338], ["N", 0.0, 0.8333, 0.338], ["N", 1.0, 0.3333, 0.338], ["H", 0.3333, 1.0, 0.3178], ["H", 0.1667, 0.1667, 0.3178], ["H", 0.3333, 0.5, 0.3178], ["H", 0.5, 0.8333, 0.3178], ["H", 0.6667, 0.6667, 0.3178], ["H", 0.6667, 0.1667, 0.3178], ["H", 0.8333, 0.5, 0.3178], ["H", 0.0, 0.8333, 0.3178], ["H", 1.0, 0.3333, 0.3178], ["Ga", 0.002, 0.504, 0.0007], ["Ga", 0.1693, 0.8359, 0.0027], ["Ga", 0.9976, 0.002, 0.9998], ["Ga", 0.1691, 0.3348, 0.999], ["Ga", 0.3342, 0.6706, 0.0005], ["Ga", 0.3359, 0.1692, 0.0003], ["Ga", 0.5015, 0.4991, 0.0001], ["Ga", 0.6714, 0.837, 0.9998], ["Ga", 0.5016, 0.0013, 0.0001], ["Ga", 0.6645, 0.333, 0.0014], ["Ga", 0.8361, 0.664, 0.9977], ["Ga", 0.8332, 0.1647, 0.0006], ["N", 0.1679, 0.6677, 0.0142], ["N", 0.3375, 0.005, 0.0137], ["N", 0.1674, 0.1669, 0.012], ["N", 0.3362, 0.504, 0.0119], ["N", 0.5041, 0.8353, 0.0127], ["N", 0.4997, 0.3345, 0.0144], ["N", 0.6706, 0.6676, 0.0111], ["N", 0.8344, 0.0011, 0.0144], ["N", 0.6672, 0.1671, 0.0124], ["N", 0.8326, 0.4989, 0.0129], ["N", 0.9991, 0.8339, 0.0116], ["N", 0.0016, 0.3349, 0.0115], ["Ga", 0.167, 0.6665, 0.0522], ["Ga", 0.3346, 0.0016, 0.0519], ["Ga", 0.1667, 0.1665, 0.051], ["Ga", 0.334, 0.5007, 0.0511], ["Ga", 0.501, 0.8338, 0.0513], ["Ga", 0.4997, 0.3333, 0.0521], ["Ga", 0.6677, 0.6669, 0.0506], ["Ga", 0.8334, 0.9999, 0.0521], ["Ga", 0.6665, 0.1664, 0.0514], ["Ga", 0.8332, 0.5003, 0.0514], ["Ga", 0.9989, 0.8333, 0.051], ["Ga", 0.0005, 0.3335, 0.051], ["N", 0.0, 0.5, 0.0643], ["N", 0.1667, 0.8333, 0.0643], ["N", 0.0, 0.0, 0.0643], ["N", 0.1667, 0.3333, 0.0643], ["N", 0.3333, 0.6667, 0.0643], ["N", 0.3333, 0.1667, 0.0643], ["N", 0.5, 0.5, 0.0643], ["N", 0.6667, 0.8333, 0.0643], ["N", 0.5, 0.0, 0.0643], ["N", 0.6667, 0.3333, 0.0643], ["N", 0.8333, 0.6667, 0.0643], ["N", 0.8333, 0.1667, 0.0643], ["Ga", 0.0, 0.5, 0.1031], ["Ga", 0.1667, 0.8333, 0.1031], ["Ga", 0.0, 0.0, 0.1031], ["Ga", 0.1667, 0.3333, 0.1031], ["Ga", 0.3333, 0.6667, 0.1031], ["Ga", 0.3333, 0.1667, 0.1031], ["Ga", 0.5, 0.5, 0.1031], ["Ga", 0.6667, 0.8333, 0.1031], ["Ga", 0.5, 0.0, 0.1031], ["Ga", 0.6667, 0.3333, 0.1031], ["Ga", 0.8333, 0.6667, 0.1031], ["Ga", 0.8333, 0.1667, 0.1031], ["N", 0.1667, 0.6667, 0.1158], ["N", 0.3333, 1.0, 0.1158], ["N", 0.1667, 0.1667, 0.1158], ["N", 0.3333, 0.5, 0.1158], ["N", 0.5, 0.8333, 0.1158], ["N", 0.5, 0.3333, 0.1158], ["N", 0.6667, 0.6667, 0.1158], ["N", 0.8333, 1.0, 0.1158], ["N", 0.6667, 0.1667, 0.1158], ["N", 0.8333, 0.5, 0.1158], ["N", 0.0, 0.8333, 0.1158], ["N", 1.0, 0.3333, 0.1158], ["Ga", 0.1667, 0.6667, 0.1547], ["Ga", 0.3333, 1.0, 0.1547], ["Ga", 0.1667, 0.1667, 0.1547], ["Ga", 0.3333, 0.5, 0.1547], ["Ga", 0.5, 0.8333, 0.1547], ["Ga", 0.5, 0.3333, 0.1547], ["Ga", 0.6667, 0.6667, 0.1547], ["Ga", 0.8333, 1.0, 0.1547], ["Ga", 0.6667, 0.1667, 0.1547], ["Ga", 0.8333, 0.5, 0.1547], ["Ga", 0.0, 0.8333, 0.1547], ["Ga", 1.0, 0.3333, 0.1547], ["N", 0.0, 0.5, 0.1674], ["N", 0.1667, 0.8333, 0.1674], ["N", 0.0, 0.0, 0.1674], ["N", 0.1667, 0.3333, 0.1674], ["N", 0.3333, 0.6667, 0.1674], ["N", 0.3333, 0.1667, 0.1674], ["N", 0.5, 0.5, 0.1674], ["N", 0.6667, 0.8333, 0.1674], ["N", 0.5, 0.0, 0.1674], ["N", 0.6667, 0.3333, 0.1674], ["N", 0.8333, 0.6667, 0.1674], ["N", 0.8333, 0.1667, 0.1674], ["Ga", 0.0, 0.5, 0.2062], ["Ga", 0.1667, 0.8333, 0.2062], ["Ga", 0.0, 0.0, 0.2062], ["Ga", 0.1667, 0.3333, 0.2062], ["Ga", 0.3333, 0.6667, 0.2062], ["Ga", 0.3333, 0.1667, 0.2062], ["Ga", 0.5, 0.5, 0.2062], ["Ga", 0.6667, 0.8333, 0.2062], ["Ga", 0.5, 0.0, 0.2062], ["Ga", 0.6667, 0.3333, 0.2062], ["Ga", 0.8333, 0.6667, 0.2062], ["Ga", 0.8333, 0.1667, 0.2062], ["N", 0.1667, 0.6667, 0.2189], ["N", 0.3333, 1.0, 0.2189], ["N", 0.1667, 0.1667, 0.2189], ["N", 0.3333, 0.5, 0.2189], ["N", 0.5, 0.8333, 0.2189], ["N", 0.5, 0.3333, 0.2189], ["N", 0.6667, 0.6667, 0.2189], ["N", 0.8333, 1.0, 0.2189], ["N", 0.6667, 0.1667, 0.2189], ["N", 0.8333, 0.5, 0.2189], ["N", 0.0, 0.8333, 0.2189], ["N", 1.0, 0.3333, 0.2189], ["H", 0.3333, 1.0, 0.2392], ["H", 0.1667, 0.1667, 0.2392], ["H", 0.3333, 0.5, 0.2392], ["H", 0.5, 0.8333, 0.2392], ["H", 0.6667, 0.6667, 0.2392], ["H", 0.6667, 0.1667, 0.2392], ["H", 0.8333, 0.5, 0.2392], ["H", 0.0, 0.8333, 0.2392], ["H", 1.0, 0.3333, 0.2392], ["O", 0.8231, 0.0982, 0.5946], ["O", 0.5091, 0.9314, 0.6504], ["O", 0.1073, 0.0018, 0.8067], ["P", 0.1676, 0.7539, 0.9079], ["O", 0.7416, 0.615, 0.8584], ["P", 0.6225, 0.8593, 0.8296], ["O", 0.0158, 0.542, 0.9651], ["O", 0.9661, 0.0135, 0.964], ["P", 0.8742, 0.1398, 0.8413], ["O", 0.2533, 0.5957, 0.7329], ["O", 0.4702, 0.9739, 0.9632], ["O", 0.3579, 0.9197, 0.7309], ["P", 0.5067, 0.3312, 0.9546], ["O", 0.042, 0.707, 0.9281], ["P", 0.9189, 0.0624, 0.611], ["O", 0.9806, 0.1566, 0.6344], ["P", 0.8285, 0.0022, 0.9528], ["O", 0.2083, 0.3465, 0.9641], ["P", 0.5168, 0.2606, 0.8977], ["O", 0.3647, 0.0081, 0.6793], ["P", 0.1146, 0.1312, 0.8168], ["O", 0.2813, 0.0882, 0.7169], ["O", 0.7166, 0.018, 0.8394], ["O", 0.6769, 0.4276, 0.5949], ["O", 0.2052, 0.2479, 0.7475], ["O", 0.833, 0.0186, 0.9233], ["O", 0.7043, 0.8632, 0.9636], ["P", 0.5112, 0.9474, 0.7274], ["O", 0.4769, 0.4723, 0.5932], ["O", 0.4236, 0.6842, 0.8934], ["O", 0.7178, 0.7925, 0.83], ["O", 0.9906, 0.4333, 0.7324], ["O", 0.0144, 0.4826, 0.5926], ["O", 0.4876, 0.7888, 0.8421], ["P", 0.5845, 0.4672, 0.6112], ["P", 0.3117, 0.0268, 0.7447], ["P", 0.1657, 0.3444, 0.9347], ["O", 0.1455, 0.4185, 0.7695], ["O", 0.8566, 0.6421, 0.9615], ["O", 0.1978, 0.872, 0.5919], ["P", 0.5585, 0.3192, 0.6628], ["O", 0.3097, 0.842, 0.9251], ["O", 0.959, 0.1578, 0.7672], ["O", 0.0053, 0.5383, 0.8286], ["O", 0.871, 0.2707, 0.8305], ["O", 0.5671, 0.9639, 0.7576], ["P", 0.1065, 0.5093, 0.7504], ["P", 0.4113, 0.6513, 0.7367], ["O", 0.6322, 0.3199, 0.9649], ["P", 0.7459, 0.7645, 0.6068], ["O", 0.2763, 0.6075, 0.5947], ["P", 0.1324, 0.3079, 0.649], ["O", 0.0249, 0.3351, 0.9336], ["O", 0.1727, 0.9261, 0.7564], ["P", 0.8326, 0.7582, 0.8422], ["P", 0.2859, 0.5596, 0.8947], ["O", 0.1687, 0.0651, 0.6714], ["O", 0.4827, 0.7955, 0.7201], ["P", 0.4887, 0.8541, 0.7802], ["O", 0.9495, 0.0944, 0.8214], ["O", 0.1708, 0.2282, 0.9198], ["P", 0.1414, 0.4715, 0.6029], ["O", 0.3752, 0.8634, 0.7936], ["O", 0.0186, 0.0439, 0.5926], ["O", 0.5913, 0.1837, 0.9048], ["O", 0.6169, 0.882, 0.7982], ["P", 0.8959, 0.4201, 0.8434], ["O", 0.3331, 0.9991, 0.6321], ["O", 0.4706, 0.5646, 0.7304], ["O", 0.4237, 0.2573, 0.6802], ["O", 0.1668, 0.6218, 0.8992], ["O", 0.62, 0.3907, 0.8799], ["O", 0.7447, 0.4057, 0.8372], ["O", 0.6889, 0.4299, 0.6728], ["O", 0.9193, 0.8696, 0.8617], ["O", 0.8411, 0.4598, 0.9276], ["La", 0.1131, 0.785, 0.7954], ["O", 0.4414, 0.7083, 0.7673], ["O", 0.2777, 0.4936, 0.9246], ["O", 0.1793, 0.177, 0.8439], ["O", 0.2078, 0.8558, 0.967], ["O", 0.161, 0.8521, 0.8889], ["O", 0.604, 0.0566, 0.7095], ["O", 0.6351, 0.7766, 0.5911], ["O", 0.6736, 0.625, 0.624], ["O", 0.1415, 0.345, 0.59], ["O", 0.1195, 0.4396, 0.6326], ["O", 0.1118, 0.6219, 0.7686], ["O", 0.5105, 0.3428, 0.9238], ["O", 0.8109, 0.1248, 0.9649], ["P", 0.6452, 0.4537, 0.8505], ["P", 0.4511, 0.0214, 0.654], ["O", 0.3714, 0.2004, 0.9638], ["O", 0.5598, 0.185, 0.6511], ["O", 0.1716, 0.2561, 0.7976], ["O", 0.3287, 0.7112, 0.9646], ["O", 0.8508, 0.7494, 0.5897], ["P", 0.3309, 0.8448, 0.9557], ["La", 0.1218, 0.0736, 0.8844], ["La", 0.8319, 0.2426, 0.9083], ["O", 0.2085, 0.4422, 0.8764], ["O", 0.3469, 0.1369, 0.5918], ["O", 0.823, 0.9013, 0.6239], ["O", 0.5221, 0.4183, 0.835], ["O", 0.3735, 0.1806, 0.8867], ["O", 0.2514, 0.3067, 0.6368], ["P", 0.93, 0.5768, 0.9456], ["O", 0.4279, 0.1374, 0.7591], ["O", 0.5166, 0.3721, 0.6351], ["O", 0.4628, 0.9897, 0.5924], ["O", 0.0889, 0.3103, 0.6759], ["P", 0.2917, 0.1007, 0.687], ["P", 0.1108, 0.2579, 0.7669], ["P", 0.3346, 0.9988, 0.6014], ["O", 0.9211, 0.1524, 0.8695], ["O", 0.8982, 0.7286, 0.8193], ["O", 0.5155, 0.4671, 0.9642], ["O", 0.899, 0.4022, 0.8728]]}, "definitions": "The barrier for holes is the channel's valence edge less the insulator's, and that for electrons is the insulator's conduction edge less the channel's. By our own rule, the glass's valence edge passes over one filled level for every 20 anions, which in oxides usually puts it 0.2 to 0.7 eV under the highest, and with nitrogen can put it further. Its conduction edge passes over up to as many empty levels that are spread over fewer than ten atoms.", "run_times": ["r²SCAN and HSE06 on the channel's crystal (4 atoms): 11 s on 16 vCPUs (Intel Xeon).", "melt, quench and vibrations of the glass with PET-MAD, 6 runs (109 atoms): 1,582 to 3,627 s each on 4 vCPUs (AMD EPYC).", "r²SCAN relaxation of the glass in the DFT code, 6 runs (109 atoms): 420 to 854 s each on 16 vCPUs (AMD EPYC, Intel Xeon).", "levels of the glass in the DFT code, once with HSE06 and twice with dielectric-dependent PBE0, 6 runs (109 atoms): 390 to 1,161 s each on 16 vCPUs (Intel Xeon).", "melt and quench of the insulator on the channel with PET-MAD, 10 runs (286 atoms): 1,241 to 1,899 s each on 16 vCPUs (AMD EPYC).", "r²SCAN relaxation of the stack in the DFT code, 10 runs (376 atoms): 629 to 1,102 s each on 16 vCPUs (Intel Xeon)."]}